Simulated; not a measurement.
{"formula": "V3Ge", "space_group": "Pm-3n", "property": "dilute substitutional solute", "of": {"solute": "P"}, "method": {"name": "r²SCAN supercell, relaxed in a fixed cell and corrected for its strain", "program": "dft", "known_error": "In pure non-magnetic metals, plain r²SCAN missed 22 measured heats of solution by 0.13 eV on average and up to 0.5, 32 changes of volume by 0.6 Å³ and up to 3.8, with transition metals' the worst, and 18 bindings with a vacancy by 0.07 eV and up to 0.2, and all three heats at saturation were 0.3 to 0.7 eV too high; no compound was checked; no magnet was checked in this functional."}, "notes": ["One atom of P took the place of one of Ge or V in a ferromagnetic supercell of 64 atoms that repeats every 9.5 Å, and the atoms were relaxed in the fixed cell. Each of two unlike sites was calculated."], "caution": "The crystal's structure or ground state is in some doubt; see the notes after the results.", "structure": {"cell": {"a": 4.736}, "sites": [["V", "6c", 0.25, 0, 0.5], ["Ge", "2a", 0, 0, 0]], "relaxed_in": "r²SCAN", "starting_structure": "a measured one from the Crystallography Open Database"}, "values": {"replaces": "Ge", "heat_of_solution_from_its_element_eV": -2.78, "chemical_potential_of_the_replaced_atom_for_that_heat_from_its_element_eV": -1.46, "heat_of_solution_at_saturation_eV": 0.09, "change_of_volume_Å3_per_solute_atom": -4.4}, "ground_state": {"method": "r²SCAN", "program": "dft", "energy_above_hull_meV_per_atom": 0, "magnetic_order": "ferromagnetic", "kind_of_order_is_decided_in_this_method": false}, "notes_on_the_results": {"notes": ["Its heat of solution on Ge is −2.78 eV, counted from black P (space group Cmce; measured enthalpies usually start from red P or else from white P, which lies higher), so dissolving it gives off heat. That is for the growth of the host that favours the solute most, with a chemical potential, counted from the element at 0 K, of −1.46 eV for Ge, in equilibrium with solid V₇Ge (structure by analogy). The heat would be −0.42 eV on V, in the growth that favours each. So those differences needn't be site preferences. The P prefers the site of Ge to that of V by 2.64 eV where the host is grown poorest in Ge, and the site of Ge to that of V by 1.51 eV where it is poorest in V. At saturation the heat on Ge is 0.09 eV, with chemical potentials, counted from the elements at 0 K, of −2.01 eV for P and −0.61 eV for Ge, in equilibrium with solid V₃P from the Materials Project. The higher the heat at saturation, the less dissolves.", "With the P on Ge, relaxing moves the nearest atoms: 12 V by 0.06 Å inwards. The P stays on the site, and as nearest neighbours has 12 V at 2.59 Å. By the cell's stress and the host's bulk modulus, each atom of P would shrink the crystal by 4.4 Å³, or 33% of a mean atom's volume. The P has next to no moment. It changes the crystal's net moment by −2.28 μB. The supercell loses most of its net moment, so a lone defect's effect on the moment may be very different.", "On V the P would change the volume by −0.4 Å³, and has 2 V at 2.33 Å and 4 Ge at 2.78 Å.", "No site between the atoms was calculated. Each cell was relaxed again after the P had been pushed 0.3 Å off its place, so that no symmetry could hold it. That gained no more than 0.02 eV. A lower form may still have been missed. Zero-point motion and the entropy of vibrations are left out.", "The remaining notes are on the crystal's structure and ground state.", "The magnetic order is undecided, since the lowest states are too close to rank with confidence. DFT often gives a metal weak moments that the real one lacks, so this one's may not be real."]}, "run_times": {"this_property": ["Choice of a supercell: 2 s on 16 vCPUs (Intel Xeon).", "r²SCAN single point, 6 runs (8 atoms, 2,048 k-points, spin-polarised): 25 to 40 s each on 4 vCPUs (AMD EPYC), summing to 3.3 min.", "r²SCAN single point, 2 runs (64 atoms, 256 k-points): 47 s and 7.3 min (spin-polarised) on 16 vCPUs (AMD EPYC).", "r²SCAN relaxation in a fixed cell, 9 runs (64 atoms, 3×3×3 k-mesh): from 33 s (spin-polarised, 4 steps) to 24 min (spin-polarised, 6 steps) on 16 vCPUs (AMD EPYC), summing to 40 min.", "Together these used 13 vCPU-hours.", "Its runs, timed or not, include those on the perfect crystal, but not any shared ones behind its elements' energies and its competing phases."]}}